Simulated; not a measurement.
{"formula": "WO3", "space_group": "Pm-3m", "property": "shifts of the vibrations at Γ with pressure", "method": {"name": "harmonic modes at Γ, from force constants by perturbation theory in r²SCAN, in cells with 2% less and more volume, with the shape and atoms relaxed", "program": "The DFT code, with our own scripts for the modes and their slopes", "known_error": "In our tests on 14 insulators without moments, half of 62 measured slopes, all under 10 cm⁻¹ per GPa, were met within 0.4, and nine in ten within 1.1."}, "notes": ["A Grüneisen parameter is −d ln ν/d ln V, and a slope is that times the frequency over the bulk modulus, both at zero pressure and 0 K.", "A line whose frequency is imaginary or zero is given no shift.", "Polar modes are taken at their transverse frequencies.", "A negative frequency is an imaginary one.", "The values leave out spin–orbit coupling.", "The remaining notes are on the crystal's structure and ground state.", "With spin–orbit coupling a gap in r²SCAN is usually too narrow, so it needn't be nearer the real one than the gap without."], "caution": "Some of these results are doubtful; see the notes after them.", "values": {"highest_mode_slope_cm-1_per_GPa": null, "highest_mode_gruneisen_parameter": null, "least_gruneisen_parameter_of_modes_from_50_cm-1": null, "modes": [{"frequency_cm-1": -306, "symmetry": "T1u", "allowed_in": "infrared", "gruneisen_parameter": null, "slope_cm-1_per_GPa": null, "kinetic_energy_and_motion": "O 79%, W 21%; stretches W–O"}, {"frequency_cm-1": 234, "symmetry": "T2u", "allowed_in": "neither Raman nor infrared", "gruneisen_parameter": null, "slope_cm-1_per_GPa": null, "kinetic_energy_and_motion": "O 100%"}, {"frequency_cm-1": 575, "symmetry": "T1u", "allowed_in": "infrared", "gruneisen_parameter": null, "slope_cm-1_per_GPa": null, "kinetic_energy_and_motion": "O 100%; stretches W–O"}], "bulk_modulus_GPa": 256}, "measured": ["Measured on WO3 (P21/c): bulk modulus 27 GPa."], "structure": {"cell": {"a": 3.796}, "sites": [["W", "1a", 0, 0, 0], ["O", "3d", 0.5, 0, 0]], "relaxed_in": "r²SCAN", "starting_structure": "a calculated one from the Materials Project"}, "ground_state": {"method": "r²SCAN", "program": "dft", "energy_above_hull_meV_per_atom": 45, "magnetic_order": "none"}, "notes_on_the_results": {"notes": ["An imaginary frequency means that in r²SCAN the crystal would distort along that vibration. Moving the atoms along the vibration at 306i cm⁻¹ would lower the space group to P4mm, R3m or Amm2, or further, depending on how its components are combined.", "No shift counts as a value, since the structure is unstable as calculated.", "Its harmonic spectrum, by frozen waves, has a mode of 302i cm⁻¹ at Γ, so the crystal may distort at 0 K, and all of this is for the undistorted structure.", "The remaining notes are on the crystal's structure and ground state.", "The crystal lies 45 meV per atom above another structure of this formula, a measured one (COD 2106293) in space group P-1.", "At its size, the gap in r²SCAN is typically 20 to 40% too narrow, by our tests, and can be under half the real one."]}, "run_times": {"this_property": ["r²SCAN relaxation in a fixed cell, 3 runs (4 atoms, 686 k-points, 1 step): 5 s each on 4 vCPUs (AMD EPYC), summing to 15 s.", "r²SCAN DFPT Γ-point phonons with their ground state, 3 runs (4 atoms, 256 k-points): 10 s each on 4 vCPUs (AMD EPYC), summing to 30 s.", "Together these used 3.0 vCPU-minutes."]}}